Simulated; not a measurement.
{"formula": "HfZr2N", "space_group": "Cmc2_1", "property": "orbital make-up of the electronic states", "method": {"name": "r²SCAN, with Löwdin's projections of the states", "program": "our DFT code", "known_error": "In our tests on 61 crystals, our DFT code and VASP agreed within 0.05 eV on a centre and 1 point on a share nine times in ten, but another choice of orbitals often changes a share by 10 to 60% of itself, and typically moves a centre by 0.1 eV, or by 0.3 for an early metal's d and 0.7 for a metal's p."}, "notes": ["Our DFT code projects the states on free atoms' orbitals, made orthogonal by Löwdin's method, and our own script averages over energy, so counts and shares are approximate.", "A shell's centre is the mean energy of the middle 80% of its filled states, over all its element's atoms, and its marks are the means around their 10% and 90% points. Its count includes its share of the bonds, so a formally empty shell has one too.", "What a shell has below the lowest energy that is counted, as in the 2s bands of N, O and F, is left out, so its count can be short.", "Energies are from the Fermi level, and states are counted down to −12 eV. A shell may have gaps between its marks, so its centre is a mean and needn't be a level. Weight in a distant band can pull a mark far out, and the centre too.", "Densities of states are of both spins, and are converged to about 5%, except beside narrow peaks and in dips. Those at the Fermi level are averaged over about 0.1 eV, so beside a steep edge they take in its tail.", "The rest of the states lies in shells that aren't named, such as most elements' outer s, or in no orbital, as between the atoms. Most metals' empty p shells aren't projected on, so their neighbours' counts and shares take in part of that weight.", "These states are calculated without spin–orbit coupling, which would split Hf 5d."], "values": {"filled_shells": {"Hf 5d": {"electrons_per_atom": 2.7, "centre_eV": -1.85, "lower_mark_eV": -5.1, "upper_mark_eV": -0.4}, "Zr 4d": {"electrons_per_atom": 2.9, "centre_eV": -1.6, "lower_mark_eV": -5.0, "upper_mark_eV": -0.3}, "N 2p": {"electrons_per_atom": 4.1, "centre_eV": -4.89, "lower_mark_eV": -5.9, "upper_mark_eV": -3.0}}, "states_at_the_fermi_level_per_eV_per_atom": 0.61, "mean_states_per_eV_per_atom_in_ranges_from_the_fermi_level": {"−1.5 to 0 eV": 0.95, "−0.3 to 0 eV": 0.72, "0 to 0.3 eV": 0.43, "0 to 1.5 eV": 0.61}, "shares_at_the_fermi_level_percent": {"Zr 4d": 59, "Hf 5d": 24, "N 2p": 3, "the rest": 14}, "states_at_the_fermi_level_per_eV_per_atom_of_its_element": {"Hf 5d": 0.59, "Zr 4d": 0.72, "N 2p": 0.07}}, "structure": {"cell": {"a": 3.236, "b": 17.011, "c": 5.204}, "sites": [["Hf", "4a", 0, 0.1144, 0], ["Zr", "4a", 0, 0.2226, 0.4789], ["Zr", "4a", 0, 0.4418, -0.0003], ["N", "4a", 0, 0.3344, 0.7323]], "relaxed_in": "r²SCAN", "starting_structure": "a calculated one from the Alexandria database"}, "ground_state": {"method": "r²SCAN", "program": "our DFT code", "energy_above_hull_meV_per_atom": 16, "magnetic_order": "none"}, "notes_on_the_results": {"notes": ["Within 1.5 eV of the Fermi level the density of states, per eV and atom and averaged over about 0.1 eV, is highest (1.34) at −0.80 eV. It stays above half of that from −1.73 to −0.08 eV, which reaches beyond those 1.5 eV. Within 1.5 eV of the Fermi level it is lowest (0.36) at +0.25 eV."]}, "run_times": {"this_property": ["Our DFT code, r²SCAN single point with density of states (8 atoms, 847 k-points, 5,733-point k-mesh for the density of states): 79 s on 16 vCPUs (AMD EPYC)."]}}